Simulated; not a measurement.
{"defect": "a vacancy of Si", "place": "1.6 Å into the Si from interface 2, the lower (001) face of Si under HfO₂", "stack": "HfO₂ on Si(001)", "series": ["the Si vacancy in a stack of HfO₂ on Si(001), by its depth at interface 2, the lower (001) face of Si under HfO₂"], "model": "The clean cell has 237 atoms and is 10.9 × 10.9 Å in the plane. It repeats 17 Å of Si and 14 Å of amorphous HfO₂, with no vacuum. The cell is a periodic stack of 17 Å of Si(001), at its own r²SCAN lattice in the plane, and 14 Å of amorphous HfO₂, of about 10.0 g/cm³. The channel's two faces have 24 Si–O and 4 Si–H bonds, and 2 Si–Si between their own atoms. The film has just enough oxygen to close every shell. The learned potentials NEP89 and PET-MAD melted the film and cooled it over about 160 ps, with restraints that kept the faces' chosen bonds, the layers and a small dipole, and kept it from crystallising. It was chosen from several such quenches for a clean gap and a weak field in the channel, in r²SCAN. r²SCAN made and undid 24 defects in it, to let it settle, and relaxed its atoms and its period. A real interface has many local structures, and this is only one model.", "method": "Plane-wave PAW DFT in our DFT code, with waves that fade out about a cutoff of 510 eV and end at 561, the one k-point (¼, ¼, ¼) and 0.01 eV of Gaussian smearing. The meta-GGA r²SCAN and the screened hybrid HSE06 each relaxed all the atoms, at a fixed lattice. The learned potential PET-MAD, which knows no charge, relaxed 74 starts near this site and proposed 32 forms. Rough neutral single points, and then the relaxed states' orbitals, suggested which charges could be stable with the Fermi level between about -1.6 and 2.7 eV on HSE06's scale below. No charge past ±4 was tried, nor past ±2 in a cell that differs from the clean one only by an O atom or an added H. r²SCAN relaxed the likeliest forms, and some that were built by rule, with the charge +4, +3, +2, +1, 0, −1, −2, −3 or −4. In each charge that it held, it also relaxed any new form among the lowest two that another learned potential found from those forms and 32 or more distortions. That search had two rounds, whose starts and forms are counted together, repeats included. The second had more and other distortions, and handed up to twice as many forms to r²SCAN. In the end each charge's Gaussian was moved across the layers from the defect's centre, by its fitted dipole over that charge and by 4 Å at most. The dipole was fitted again there, and that correction is the one used unless it gave a lower energy. The forms were then ranked again. HSE06 relaxed the lowest of them and further starts, with the charge +2, +1, 0, −1 or −2. Each charge's lowest state was then solved again, in every functional, with a free spin and a search for lower electronic states. A charge counts only if it stays at the defect. Its periodic images are removed by this study's own solution of Komsa and Pasquarello's model, with a Gaussian charge and a fitted dipole between layers of calculated permittivity, lined up at the far atoms. As a check, HSE06 relaxed each state again in a cell of twice the area, without that search. A layer's band edges are calculated apart, in the same functional on a k-mesh, and lined up by the potential at its inner atoms. They are the bulk material's, and lack a thin layer's confinement, though a monolayer's are those of the lone sheet. A crystal's have r²SCAN's shift from spin–orbit coupling, which nothing else has, and a glass's lie in the tails of its bands. No energy has vibrations or temperature.", "known_errors": "Against 10 measured levels of dangling bonds at Si and SiC under SiO₂, HSE06 was 0.58 eV off on average (28% of the gap). That failed our check, as it did no better between like cases than predicting no change. On Si its +1/0 levels were on average 0.31 eV too low (28%), and its 0/−1 levels 0.13 eV too high (12%). On SiC those of a C adatom over a second-layer C, which may not be the measured centre, were 2.01 eV too high (62%). Against 46 measured levels of main-group defects in bulk crystals, placed in the middle of such stacks' channels, HSE06 gave a value for 43, and was 0.13 eV off on average (7% of the gap). That missed our marks, but beat predicting no change between like cases. Against 24 measured levels of transition metals placed likewise, HSE06 was 0.18 eV off on average (13% of the gap). That passed our check. Against 9 measured levels in insulators, which are less surely assigned, HSE06 gave a value for 7, and was 0.54 eV off on average (8% of the insulator's calculated gap), mostly too low. That missed our marks, but beat predicting no change between like cases. Against 36 measured valence offsets at insulators, HSE06 was 0.73 eV off on average (36% of their size), mostly too low. That missed our marks, but beat predicting no change between like cases. HSE06's isotropic hyperfine couplings were a median of 22% from 9 measured ones. That missed our marks, but beat predicting no change between like cases. This stack's HSE06 barrier for holes from Si into amorphous HfO₂, as a mean over its interfaces, is 0.20 eV (8%) under the median of 6 laboratories' measurements, which span 0.6 eV. This stack's HSE06 barrier for electrons from the valence edge of Si into amorphous HfO₂, as a mean over its interfaces, is 0.07 eV (2%) under one laboratory's measurement. A 4×4 k-mesh moved r²SCAN's formation energies of seven defects by up to 0.03 eV (about 1%) in a stack on Si that is 12 Å wide, and a Si vacancy's by 0.18 eV (about 5%) in one of 11 Å. The search for forms had one round unless the method says two, and it can miss a lower one, above all in a glass. After one round, a harder search put some charge over 0.1 eV lower in r²SCAN in 18 of 70 random defects, by 0.55 eV on average (19% of those formation energies) and up to 1.3. After two, a third round did so in 8 of 50 others, by 0.47 eV on average (23% of those formation energies) and up to 1.0. A state with fewer than two unpaired electrons had our DFT code's light search for lower electronic states, and its standard one lowered none of 180 such states. In 139 defects, VASP's r²SCAN levels on the same structures differed by 0.02 eV on average (0.8% of the first layer's HSE06 gap).", "notes": ["In r²SCAN charge 0 lies 1.27 eV lower, by its relaxation alone, once the defect has moved to a site nearby, which isn't counted here.", "In HSE06's charge +2 and +1 a neighbouring O has moved into the vacant site and left its own, which makes another defect. So a level between such a charge and another joins two different defects.", "In HSE06 these atoms have left their sites in the clean stack, by up to 3.6 Å: in charge +2, Si8, O116 and O126; in charge +1, Si8, O117 and O126; in charge 0, Si8 and O117; in charge −1 and −2, O116, O117 and O126. The energies and levels of such a charge include that rearrangement.", "In HSE06's charge +2 and +1 the stack has rebonded well beyond the defect, and an atom over 5 Å away has moved by over 1 Å. Its energy and levels include that rearrangement.", "In a cell of twice the area, charge 0 relaxed to other bonds, which is part of its change there.", "In HSE06's charge +2 and +1 the atoms that have moved or rebonded reach nearly or right across the cell, so that form may need its own periodic images. ", "In a cell of twice the area, charge −1 didn't stay at the defect or gave no result, so it may be bound only by the small cell.", "At a level outside the gap of Si, one of the two charges would in time give its carrier to those bands. It stays at the defect here, since this thin cell's gap is wider or its own atoms hold it."], "conventions": "Edges, levels and orbitals count from each functional's own valence edge of Si, where that layer comes nearest to the defect. A formation energy has the Fermi level there, and exchanges atoms with Si. A solid element has its r²SCAN structure, a dense k-mesh, and no spin unless it's Cr, Mn, Fe, Co or Ni. Atoms keep their numbers in the clean stack. The near atoms' places count from the defect's centre, with z across the layers. Each is at its periodic image nearest that, so a bond may cross the cell's edge. An IAO charge is an atom's charge in our DFT code's intrinsic atomic orbitals. A distortion includes any shift of whole layers against each other, which so small a cell can exaggerate.", "the_site_in_the_clean_stack_in_HSE06": {"atoms": [{"atom": "Si16", "bonds_angstrom": ["Si 2.378", "Si 2.379", "Si 2.390", "Si 2.398"], "bond_angles_degrees": [100.6, 101.6, 104.3, 114.0, 118.2, 118.7], "iao_charge": -0.18}], "distances_between_its_neighbours_angstrom": [3.67, 3.7, 3.77, 4.0, 4.09, 4.11]}, "band_edges_eV": {"HSE06": {"Si": {"valence": 0.0, "conduction": 1.13}, "amorphous HfO₂": {"valence": -2.85, "conduction": 2.7}}, "HISS": {"Si": {"valence": 0.0, "conduction": 1.41}, "amorphous HfO₂": {"valence": -3.21, "conduction": 3.15}}, "TASK": {"Si": {"valence": 0.0, "conduction": 1.0}, "amorphous HfO₂": {"valence": -2.59, "conduction": 2.73}}, "r²SCAN": {"Si": {"valence": 0.0, "conduction": 0.76}, "amorphous HfO₂": {"valence": -2.32, "conduction": 2.12}}, "G₀W₀ from HSE06, in the bulk crystal, on HSE06's scale, with no like correction to the defect's levels": {"known_error": "G₀W₀'s edges aren't shown to be better than the hybrids'. It has no vertex terms or vibrations, its gap of Si is 1.41 eV, or 26% over the 1.12 measured at room temperature, and a start from r²SCAN made seven crystals' gaps 6 to 15% narrower.", "Si": {"valence": -0.55, "conduction": 0.86}}}, "lowest held charges as the Fermi level rises through the gap of Si": {"HSE06": ["+2", "+1", "−1", "−2"], "HISS": ["+2", "+1", "−1", "−2"], "TASK": ["+2", "+1", "−1", "−2"]}, "charge_transition_levels": [{"charges": "+2/+1", "against Si": {"in the gap": ["HSE06", "HISS", "TASK", "r²SCAN"]}, "in_HSE06": {"both_charges_can_be_the_lowest": true, "mass_weighted_distortion_angstrom_root_u": 2.8, "from the edges of Si, eV": {"under_conduction": 0.78}, "from the edges of amorphous HfO₂, eV": {"over_valence": 3.2, "under_conduction": 2.36}, "at the fixed atoms of charge +2": {"relaxation_energy_eV": 0.28}, "at the fixed atoms of charge +1": {"vertical_level_eV": -0.1}}}, {"charges": "+1/0", "eV": {"HSE06": 1.28, "HISS": 1.7, "TASK": 0.79, "r²SCAN": 0.84}, "against Si": {"over the conduction edge": ["HSE06", "HISS", "r²SCAN"], "in the gap": ["TASK"]}, "in_HSE06": {"both_charges_can_be_the_lowest": false, "note": "The two charges differ in their bonds, so the distortion and any relaxation energy include that rebonding, which may have a barrier.", "from the edges of Si, eV": {"over_valence": 1.28, "under_conduction": -0.16}, "from the edges of amorphous HfO₂, eV": {"over_valence": 4.13, "under_conduction": 1.42}}}, {"charges": "+1/−1", "eV": {"HSE06": 0.83, "TASK": 0.38, "r²SCAN": 0.52}, "against Si": {"in the gap": ["HSE06", "HISS", "TASK", "r²SCAN"]}, "in_HSE06": {"both_charges_can_be_the_lowest": true, "note": "The two charges differ in their bonds, so the distortion and any relaxation energy include that rebonding, which may have a barrier.", "from the edges of Si, eV": {"over_valence": 0.83, "under_conduction": 0.3}, "from the edges of amorphous HfO₂, eV": {"over_valence": 3.68, "under_conduction": 1.88}}}, {"charges": "0/−1", "eV": {"HSE06": 0.37, "HISS": 0.48, "TASK": -0.02, "r²SCAN": 0.2}, "against Si": {"in the gap": ["HSE06", "HISS", "r²SCAN"], "under the valence edge": ["TASK"]}, "in_HSE06": {"both_charges_can_be_the_lowest": false, "note": "The two charges differ in their bonds, so the distortion and any relaxation energy include that rebonding, which may have a barrier.", "from the edges of Si, eV": {"over_valence": 0.37, "under_conduction": 0.76}, "from the edges of amorphous HfO₂, eV": {"over_valence": 3.22, "under_conduction": 2.33}, "at the fixed atoms of charge 0": {"relaxation_energy_eV": 0.72}}}, {"charges": "−1/−2", "eV": {"HSE06": 1.03, "HISS": 1.41, "TASK": 0.91, "r²SCAN": 0.81}, "against Si": {"in the gap": ["HSE06", "TASK"], "over the conduction edge": ["HISS", "r²SCAN"]}, "in_HSE06": {"both_charges_can_be_the_lowest": true, "note": "The two charges differ in their bonds, so the distortion and any relaxation energy include that rebonding, which may have a barrier.", "from the edges of Si, eV": {"over_valence": 1.03}, "from the edges of amorphous HfO₂, eV": {"over_valence": 3.88, "under_conduction": 1.67}, "at the fixed atoms of charge −2": {"vertical_level_eV": 0.65, "relaxation_energy_eV": 0.38}}}], "U = E(q+1) + E(q−1) − 2E(q), in eV, by q": {"+1": {"HSE06": 0.94, "HISS": 1.28, "TASK": 0.7, "r²SCAN": 0.7}, "0": {"HSE06": -0.91, "HISS": -1.22, "TASK": -0.81, "r²SCAN": -0.64}, "−1": {"HSE06": 0.66, "HISS": 0.92, "TASK": 0.93, "r²SCAN": 0.6}}, "charge_states": [{"charge": "+2", "in_HSE06": {"net_spin_moment_mu_B": 0, "atoms": [{"atom": "Si1", "bonds_angstrom": {"O119": 1.617, "O117": 1.669, "Si4": 2.401, "Si9": 2.534}, "bond_angles_degrees": [101.6, 105.2, 107.6, 109.1, 115.0, 117.9], "iao_charge": 1.06, "iao_charge_in_the_clean_stack": 1.07}, {"atom": "Si22", "bonds_angstrom": {"Si31": 2.33, "Si13": 2.331, "Si30": 2.366, "Si8": 2.43}, "bond_angles_degrees": [96.0, 100.5, 102.1, 110.3, 110.7, 135.3], "iao_charge": -0.1, "iao_charge_in_the_clean_stack": 0.01}, {"atom": "Si19", "bonds_angstrom": {"Si32": 2.29, "Si11": 2.301, "Si27": 2.315}, "bond_angles_degrees": [116.8, 118.1, 119.6], "iao_charge": 0.23, "iao_charge_in_the_clean_stack": 0.0}, {"atom": "Si8", "bonds_angstrom": {"O117": 1.644, "O126": 1.691, "Si22": 2.43, "Si15": 2.59}, "bond_angles_degrees": [103.7, 105.1, 106.0, 108.3, 110.6, 122.1], "iao_charge": 1.03, "iao_charge_in_the_clean_stack": 1.04}, {"atom": "Si4", "bonds_angstrom": {"H122": 1.483, "Si11": 2.299, "Si12": 2.328, "Si1": 2.401}, "bond_angles_degrees": [104.9, 107.7, 109.2, 110.4, 110.6, 113.9], "iao_charge": -0.01, "iao_charge_in_the_clean_stack": 0.69}, {"atom": "O117", "bonds_angstrom": {"Si8": 1.644, "Si1": 1.669}, "bond_angles_degrees": [156.0], "iao_charge": -0.88, "iao_charge_in_the_clean_stack": -0.91}, {"atom": "Si5", "bonds_angstrom": {"O123": 1.601, "O116": 1.628, "O126": 1.707, "Si13": 2.279}, "bond_angles_degrees": [102.3, 105.6, 106.9, 113.0, 113.3, 115.8], "iao_charge": 1.42, "iao_charge_in_the_clean_stack": 1.01}, {"atom": "Si12", "bonds_angstrom": {"O116": 1.657, "Si4": 2.328, "Si18": 2.349, "Si23": 2.376}, "bond_angles_degrees": [97.5, 102.2, 111.0, 112.2, 113.5, 119.2], "iao_charge": 0.57, "iao_charge_in_the_clean_stack": -0.15}], "distances_across_the_defect_angstrom": {"Si22–Si8": 2.43, "Si1–Si8": 3.24, "Si19–Si8": 3.84, "Si1–Si19": 3.87, "Si22–Si19": 4.22, "Si1–Si22": 4.38}, "new_bonds_angstrom": {"Si1–Si4": 2.4, "Si5–O126": 1.71, "Si8–Si22": 2.43, "Si8–O117": 1.64, "Si12–O116": 1.66, "O128–Hf217": 2.38, "O131–Hf215": 2.48, "Hf135–O191": 2.38, "Hf148–O221": 2.69, "Hf169–O181": 2.3, "Hf215–O225": 2.38, "Hf223–O237": 2.15}, "broken_bonds_angstrom": {"Si4–O117": 3.31, "Si5–Si12": 3.08, "Si8–O116": 3.74, "O116–Hf153": 4.31, "O123–Hf211": 3.98, "O126–Hf153": 3.1, "Hf135–O237": 3.25, "Hf148–O162": 3.0, "Hf166–O177": 3.09, "Hf171–O200": 2.97, "Hf223–O230": 2.93}, "largest_move_of_a_host_atom_angstrom": {"within 5 Å": 2.57, "beyond": 1.34}, "localised_orbitals": [{"eV": 0.77, "spin": "both", "filling": 0.0, "share_on_the_near_atoms": 0.61, "largest_shares": {"Si19": 0.39}}], "near_atoms_angstrom": {"O117": [0.45, -0.08, -0.66], "Si8": [-1.14, -0.27], "Si1": [1.86, 0.62, -1.22], "Si22": [-1.38, 1.36, 1.63], "O126": [-2.08, 0.52, -1.51], "Si19": [1.64, -1.57, 1.96], "Si15": [-2.33, -2.37, 0.29], "O119": [1.63, 0.84, -2.8], "Si9": [2.74, 2.65, 0.03], "Si11": [2.68, -2.7, 0.26], "Si4": [3.64, -0.95, -0.89], "Si5": [-3.31, 1.68, -1.25], "Si30": [2.68, 2.93], "Si13": [-2.63, 2.97, 0.5], "Si31": [-2.77, 0.08, 3.0], "Si27": [2.83, 0.15, 2.96], "Si32": [0.02, -2.62, 3.2], "Si23": [-4.03, -1.3, 1.56], "Si18": [4.17, 1.52, 1.56], "O116": [-4.67, 0.83, -1.01], "H122": [4.12, -1.48, -2.2], "O123": [-3.43, 2.74, -2.43], "Si12": [5.43, 0.04, 0.22]}}, "higher_forms_without_the_electronic_search": {"r²SCAN": [{"eV_higher": 0.64, "net_spin_moment_mu_B": 0, "new_bonds_angstrom": {"Si1–Si19": 2.48, "Si4–O119": 1.69, "Si5–O126": 1.72, "Si8–Si22": 2.49, "Si8–O117": 1.66, "Si12–O116": 1.67, "O128–Hf217": 2.36, "O131–Hf215": 2.51, "Hf135–O191": 2.39, "Hf148–O221": 2.72, "Hf169–O181": 2.41, "Hf215–O225": 2.41, "Hf223–O237": 2.16}, "broken_bonds_angstrom": {"Si4–O117": 4.01, "Si5–Si12": 3.04, "Si8–O116": 3.75, "O116–Hf153": 4.25, "O119–Hf213": 3.57, "O123–Hf211": 3.91, "Hf135–O237": 3.23, "Hf148–O162": 2.95, "Hf166–O177": 3.03, "Hf171–O200": 2.95, "Hf223–O230": 3.04}}, {"eV_higher": 0.96, "net_spin_moment_mu_B": 0, "new_bonds_angstrom": {"Si5–O126": 1.64, "Si8–Si19": 2.34, "Si8–Si22": 2.36, "Si12–O116": 1.65, "O128–Hf217": 2.36, "O131–Hf215": 2.38, "Hf135–O191": 2.43, "Hf148–O221": 2.56, "Hf169–O181": 2.19, "Hf215–O225": 2.31, "Hf223–O237": 2.14}, "broken_bonds_angstrom": {"Si5–Si12": 3.11, "Si8–O116": 4.76, "Si8–O126": 3.7, "O116–Hf153": 4.04, "O123–Hf211": 4.02, "Hf135–O237": 3.16, "Hf148–O162": 2.98, "Hf166–O177": 3.02, "Hf171–O200": 2.96, "O202–Hf213": 2.98, "Hf223–O230": 2.91}}, {"eV_higher": 1.04, "net_spin_moment_mu_B": 0, "new_bonds_angstrom": {"Si1–Si8": 2.31, "Si1–O126": 1.66, "Si5–O126": 1.8, "Si8–Si19": 2.38, "Si8–Si22": 2.43, "Si9–O117": 1.71, "Si12–O116": 1.67, "O128–Hf217": 2.38, "O131–Hf215": 2.46, "Hf135–O191": 2.39, "Hf148–O221": 2.61, "Hf169–O181": 2.24, "Hf215–O225": 2.31, "Hf223–O237": 2.12}, "broken_bonds_angstrom": {"Si1–Si9": 4.61, "Si1–O117": 3.38, "Si5–Si12": 3.14, "Si8–O116": 4.36, "Si8–O126": 3.29, "O116–Hf153": 4.0, "O123–Hf211": 4.08, "Hf135–O237": 3.2, "Hf148–O162": 3.01, "Hf166–O177": 3.04, "Hf171–O200": 2.96, "O202–Hf213": 3.15, "Hf223–O230": 2.85}}, {"eV_higher": 1.08, "net_spin_moment_mu_B": 0, "new_bonds_angstrom": {"Si1–Si8": 2.63, "Si5–O126": 1.71, "Si8–Si22": 2.47, "Si12–O116": 1.66, "O128–Hf217": 2.37, "O131–Hf215": 2.47, "Hf135–O191": 2.41, "Hf148–O221": 2.62, "Hf169–O181": 2.28, "Hf215–O225": 2.35, "Hf223–O237": 2.13}, "broken_bonds_angstrom": {"Si5–Si12": 3.09, "Si8–Si15": 2.77, "Si8–O116": 3.85, "O116–Hf153": 4.15, "O123–Hf211": 4.0, "O126–Hf153": 2.88, "Hf135–O237": 3.2, "Hf148–O162": 2.99, "Hf166–O177": 3.04, "Hf171–O200": 2.96, "O202–Hf213": 2.94, "Hf223–O230": 2.92}}, {"eV_higher": 1.3, "net_spin_moment_mu_B": 0, "new_bonds_angstrom": {"Si1–O175": 1.72, "O117–Hf211": 2.52}, "broken_bonds_angstrom": {"O123–Hf211": 2.86, "O175–Hf212": 3.21}}, {"eV_higher": 1.4, "net_spin_moment_mu_B": 0, "new_bonds_angstrom": {"Si8–O125": 1.76, "O126–Hf147": 2.55, "Hf179–O181": 2.48}, "broken_bonds_angstrom": {"O158–Hf215": 3.37}}, {"eV_higher": 1.69, "net_spin_moment_mu_B": 0, "broken_bonds_angstrom": {"O116–Hf153": 2.89, "O123–Hf211": 3.26}}, {"eV_higher": 1.92, "net_spin_moment_mu_B": 0, "new_bonds_angstrom": {"Si1–O175": 1.71, "Si5–Si8": 2.44, "Si15–O116": 1.65, "O117–Hf211": 2.54}, "broken_bonds_angstrom": {"Si5–O116": 3.7, "Si8–Si15": 3.07, "O116–Hf153": 4.26, "O175–Hf212": 3.25}}, {"eV_higher": 2.56, "net_spin_moment_mu_B": 0, "new_bonds_angstrom": {"Si19–O117": 1.89}}]}}, {"charge": "+1", "formation_energy_eV": {"HSE06": 1.6, "HISS": 1.5, "r²SCAN": 1.95}, "in_HSE06": {"atoms": [{"atom": "Si1", "bonds_angstrom": {"O119": 1.626, "O117": 1.66, "Si4": 2.406, "Si9": 2.535}, "bond_angles_degrees": [101.8, 102.2, 108.2, 110.2, 113.3, 120.8], "iao_charge": 1.05, "iao_charge_in_the_clean_stack": 1.07}, {"atom": "Si22", "bonds_angstrom": {"Si13": 2.326, "Si31": 2.338, "Si30": 2.371, "Si8": 2.432}, "bond_angles_degrees": [95.6, 100.9, 102.1, 109.7, 109.8, 136.5], "iao_charge": -0.08, "iao_charge_in_the_clean_stack": 0.01}, {"atom": "Si19", "bonds_angstrom": {"Si32": 2.297, "Si11": 2.321, "Si27": 2.332}, "bond_angles_degrees": [110.8, 113.4, 113.6], "iao_charge": -0.04, "iao_charge_in_the_clean_stack": 0.0}, {"atom": "Si8", "bonds_angstrom": {"O117": 1.636, "O126": 1.711, "Si22": 2.432, "Si15": 2.596}, "bond_angles_degrees": [103.4, 106.2, 107.0, 107.2, 107.2, 124.8], "iao_charge": 1.01, "iao_charge_in_the_clean_stack": 1.04}, {"atom": "Si4", "bonds_angstrom": {"H122": 1.485, "Si11": 2.297, "Si12": 2.332, "Si1": 2.406}, "bond_angles_degrees": [105.6, 108.1, 109.5, 109.5, 110.6, 113.5], "iao_charge": -0.01, "iao_charge_in_the_clean_stack": 0.69}, {"atom": "O117", "bonds_angstrom": {"Si8": 1.636, "Si1": 1.66}, "bond_angles_degrees": [160.3], "iao_charge": -0.88, "iao_charge_in_the_clean_stack": -0.91}, {"atom": "Si5", "bonds_angstrom": {"O123": 1.608, "O116": 1.626, "O126": 1.707, "Si13": 2.281}, "bond_angles_degrees": [102.2, 105.7, 107.8, 112.2, 112.7, 116.4], "iao_charge": 1.41, "iao_charge_in_the_clean_stack": 1.01}, {"atom": "Si12", "bonds_angstrom": {"O116": 1.663, "Si4": 2.332, "Si18": 2.347, "Si23": 2.385}, "bond_angles_degrees": [97.8, 102.1, 110.9, 112.3, 113.5, 119.1], "iao_charge": 0.56, "iao_charge_in_the_clean_stack": -0.15}], "distances_across_the_defect_angstrom": {"Si22–Si8": 2.43, "Si1–Si8": 3.25, "Si19–Si8": 3.57, "Si1–Si19": 3.7, "Si22–Si19": 3.91, "Si1–Si22": 4.35}, "new_bonds_angstrom": {"Si1–Si4": 2.41, "Si5–O126": 1.71, "Si8–Si22": 2.43, "Si8–O117": 1.64, "Si12–O116": 1.66, "O128–Hf217": 2.39, "O131–Hf215": 2.47, "Hf135–O191": 2.39, "Hf148–O221": 2.71, "Hf169–O181": 2.31, "Hf215–O225": 2.39, "Hf223–O237": 2.16}, "broken_bonds_angstrom": {"Si4–O117": 3.36, "Si5–Si12": 3.07, "Si8–O116": 3.77, "O116–Hf153": 4.31, "O123–Hf211": 3.92, "O126–Hf153": 2.99, "Hf135–O237": 3.24, "Hf148–O162": 2.98, "Hf166–O177": 3.07, "Hf171–O200": 2.96, "Hf223–O230": 2.92}, "largest_move_of_a_host_atom_angstrom": {"within 5 Å": 2.6, "beyond": 1.34}, "hirshfeld_spins": {"Si19": 0.49}, "hyperfine_couplings_MHz": [{"atom": "Si19", "isotope": "Si-29", "isotropic": -228.5, "principal_values": [-359.7, -163.0, -162.9]}, {"atom": "Si8", "isotope": "Si-29", "isotropic": -44.7, "principal_values": [-47.7, -43.4, -43.0]}, {"atom": "Si36", "isotope": "Si-29", "isotropic": -31.4, "principal_values": [-41.6, -26.9, -25.8]}, {"atom": "Si11", "isotope": "Si-29", "isotropic": 5.5, "principal_values": [6.4, 8.1]}], "localised_orbitals": [{"eV": 0.06, "spin": "up", "share_on_the_near_atoms": 0.56, "largest_shares": {"Si19": 0.3}}, {"eV": 1.34, "spin": "down", "filling": 0.0, "share_on_the_near_atoms": 0.39, "largest_shares": {"Si19": 0.21}}], "included_correction_for_periodic_images_eV": -0.29, "near_atoms_angstrom": {"O117": [0.37, -0.02, -0.87], "Si8": [-1.17, -0.15, -0.33], "Si1": [1.85, 0.64, -1.24], "Si22": [-1.38, 1.33, 1.59], "Si19": [1.41, -1.4], "O126": [-2.16, 0.49, -1.56], "Si15": [-2.34, -2.38, 0.29], "O119": [1.72, 0.9, -2.84], "Si11": [2.63, -2.68, 0.31], "Si9": [2.73, 2.65, 0.03], "Si4": [3.6, -0.97, -0.88], "Si30": [0.08, 2.65, 2.91], "Si5": [-3.36, 1.67, -1.25], "Si13": [-2.64, 2.95, 0.49], "Si31": [-2.76, 0.06, 2.98], "Si27": [2.8, 0.08, 2.96], "Si32": [0.06, -2.64, 3.19], "Si23": [-4.05, -1.31, 1.55], "Si18": [4.13, 1.49, 1.58], "H122": [4.09, -1.47, -2.19], "O116": [-4.74, 0.84, -1.01], "O123": [-3.49, 2.75, -2.43], "Si12": [5.38, 0.04, 0.23]}}, "higher_forms_without_the_electronic_search": {"r²SCAN": [{"eV_higher": 0.92, "new_bonds_angstrom": {"Si1–Si8": 2.61, "Si5–O126": 1.72, "Si8–Si22": 2.46, "Si12–O116": 1.66, "O128–Hf217": 2.38, "O131–Hf215": 2.46, "Hf135–O191": 2.42, "Hf148–O221": 2.62, "Hf169–O181": 2.29, "Hf215–O225": 2.35, "Hf223–O237": 2.14}, "broken_bonds_angstrom": {"Si5–Si12": 3.09, "Si8–Si15": 2.77, "Si8–O116": 3.86, "O116–Hf153": 4.11, "O123–Hf211": 3.98, "Hf135–O237": 3.19, "Hf148–O162": 2.97, "Hf166–O177": 3.04, "Hf171–O200": 2.96, "O202–Hf213": 2.93, "Hf223–O230": 2.91}}, {"eV_higher": 1.28, "new_bonds_angstrom": {"Si8–O125": 1.76, "O126–Hf147": 2.5, "Hf179–O181": 2.47}, "broken_bonds_angstrom": {"O158–Hf215": 3.37}}, {"eV_higher": 1.34, "new_bonds_angstrom": {"Si1–Si19": 2.45, "Si4–O119": 1.69, "Si5–O126": 1.76, "Si8–Si22": 2.52, "Si8–O117": 1.67, "Si12–O116": 1.67, "O128–Hf217": 2.36, "O131–Hf215": 2.45, "Hf135–O191": 2.42, "Hf148–O221": 2.71, "Hf169–O181": 2.34, "Hf215–O225": 2.41, "Hf223–O237": 2.17}, "broken_bonds_angstrom": {"Si4–O117": 4.0, "Si5–Si12": 3.05, "Si8–O116": 3.64, "O116–Hf153": 4.1, "O119–Hf213": 3.52, "O123–Hf211": 3.93, "Hf135–O237": 3.19, "Hf148–O162": 2.93, "Hf166–O177": 3.01, "Hf171–O200": 2.95, "Hf223–O230": 3.02}}, {"eV_higher": 1.53, "new_bonds_angstrom": {"Si1–O175": 1.72, "O117–Hf211": 2.56}, "broken_bonds_angstrom": {"O175–Hf212": 3.23}}, {"eV_higher": 1.58, "broken_bonds_angstrom": {"O116–Hf153": 2.85, "O123–Hf211": 3.19}}, {"eV_higher": 1.75}, {"eV_higher": 1.85, "new_bonds_angstrom": {"Si1–Si8": 2.62, "Si8–Si22": 2.57, "Si12–O116": 1.7, "O128–Hf217": 2.37, "O131–Hf215": 2.44, "Hf135–O191": 2.44, "Hf148–O221": 2.61, "Hf169–O181": 2.22, "Hf215–O225": 2.36, "Hf223–O237": 2.16}, "broken_bonds_angstrom": {"Si5–Si12": 3.08, "Si8–Si15": 2.71, "Si8–O116": 4.05, "O116–Hf153": 4.08, "O123–Hf211": 3.91, "Hf135–O237": 3.15, "Hf148–O162": 2.96, "Hf166–O177": 3.04, "Hf171–O200": 2.95, "O202–Hf213": 3.02}}, {"eV_higher": 2.5, "new_bonds_angstrom": {"Si19–O117": 1.91}, "broken_bonds_angstrom": {"Si1–Si9": 2.73}}]}}, {"charge": "0", "formation_energy_eV": {"HSE06": 2.89, "HISS": 3.2, "r²SCAN": 2.79}, "in_HSE06": {"net_spin_moment_mu_B": 0, "atoms": [{"atom": "Si1", "bonds_angstrom": {"O119": 1.615, "O117": 1.624, "Si4": 2.362, "Si9": 2.418}, "bond_angles_degrees": [92.6, 95.9, 111.3, 112.4, 117.6, 120.6], "iao_charge": 1.08, "iao_charge_in_the_clean_stack": 1.07}, {"atom": "Si22", "bonds_angstrom": {"Si30": 2.347, "Si31": 2.361, "Si13": 2.473}, "bond_angles_degrees": [100.4, 104.7, 108.1], "iao_charge": -0.01, "iao_charge_in_the_clean_stack": 0.01}, {"atom": "Si19", "bonds_angstrom": {"Si32": 2.341, "Si27": 2.361, "Si11": 2.415}, "bond_angles_degrees": [100.0, 101.7, 107.6], "iao_charge": -0.02, "iao_charge_in_the_clean_stack": 0.0}, {"atom": "Si8", "bonds_angstrom": {"O126": 1.613, "O116": 1.69, "O125": 1.763, "Si15": 2.338}, "bond_angles_degrees": [87.0, 91.8, 95.0, 112.2, 126.7, 146.8], "iao_charge": 1.34, "iao_charge_in_the_clean_stack": 1.04}, {"atom": "Si4", "bonds_angstrom": {"H122": 1.49, "Si11": 2.31, "Si12": 2.34, "Si1": 2.362}, "bond_angles_degrees": [93.6, 107.3, 109.0, 111.1, 114.3, 119.9], "iao_charge": 0.04, "iao_charge_in_the_clean_stack": 0.69}, {"atom": "O117", "bonds_angstrom": {"Si1": 1.624}, "bond_angles_degrees": [134.7], "iao_charge": -0.86, "iao_charge_in_the_clean_stack": -0.91}, {"atom": "O158", "bonds_angstrom": {"Hf169": 2.045, "Hf147": 2.161, "Hf143": 2.434}, "bond_angles_degrees": [101.6, 121.4, 133.1], "iao_charge": -0.85, "iao_charge_in_the_clean_stack": -0.84}, {"atom": "Hf215", "bonds_angstrom": {"O233": 1.933, "O151": 1.98, "O221": 2.011, "O161": 2.066, "O128": 2.221}, "iao_charge": 1.59, "iao_charge_in_the_clean_stack": 1.61}], "distances_across_the_defect_angstrom": {"Si22–Si19": 3.08, "Si1–Si19": 4.24, "Si22–Si8": 4.82, "Si1–Si22": 5.05, "Si19–Si8": 5.12, "Si1–Si8": 6.17}, "new_bonds_angstrom": {"Si1–Si4": 2.36, "Si8–O125": 1.76, "O126–Hf147": 2.46, "Hf179–O181": 2.59}, "broken_bonds_angstrom": {"Si4–O117": 2.93, "O158–Hf215": 3.35}, "largest_move_of_a_host_atom_angstrom": {"within 5 Å": 1.41, "beyond": 2.17}, "localised_orbitals": [{"eV": 0.99, "spin": "both", "filling": 0.0, "share_on_the_near_atoms": 0.67, "largest_shares": {"Si22": 0.22, "Si19": 0.2, "Si13": 0.07, "Si11": 0.05}}], "included_correction_for_periodic_images_eV": -0.03, "near_atoms_angstrom": {"Si22": [-1.03, 1.58], "Si19": [1.14, 1.64], "O119": [1.58, 0.82, -2.74], "Si1": [2.81, 0.92, -1.69], "Si13": [-2.54, 2.47, 0.18], "Si11": [2.51, -2.58, 0.32], "O116": [-3.13, -0.45, -1.84], "Si8": [-2.6, -2.05, -1.73], "Si15": [-2.57, -2.82, 0.47], "Si9": [2.86, 2.64, 0.0], "Si31": [-2.62, -0.03, 2.92], "Si30": [0.1, 2.64, 2.93], "Si27": [2.77, 0.07, 2.9], "Si4": [3.77, -1.11, -0.94], "Si32": [0.12, -2.64, 3.07], "Si5": [-3.85, 0.97, -1.21], "O126": [-1.87, -2.05, -3.17], "O117": [4.18, 1.37, -2.44], "H122": [4.4, -2.1], "O125": [-3.52, -3.5, -2.13], "Si12": [-5.41, -0.04, 0.24], "Hf169": [-3.25, 3.14, -3.95], "Hf147": [-2.98, -3.92, -4.33], "Hf211": [4.96, -4.26], "O158": [-3.91, 5.07, -3.88], "Hf143": [4.62, -5.27, -4.15], "O151": [-3.06, -4.83, -6.27], "O161": [4.77, 4.76, -5.95], "O221": [-3.7, 3.25, -7.63], "Hf215": [-4.49, 5.04, -7.19], "O128": [-3.13, 5.18, -8.94], "O233": [-5.3, -4.57, -8.39]}}, "change of HSE06's formation energy in a cell of twice the area, eV": 0.08, "higher_forms_without_the_electronic_search": {"r²SCAN": [{"eV_higher": 0.1, "net_spin_moment_mu_B": 0, "new_bonds_angstrom": {"Si1–Si4": 2.37, "Si5–Si8": 2.45, "Si22–O126": 1.69, "O117–Hf211": 2.01}, "broken_bonds_angstrom": {"Si4–O117": 2.91, "Si5–O116": 3.29, "O123–Hf211": 2.98, "O126–Hf153": 4.72}}, {"eV_higher": 0.78, "net_spin_moment_mu_B": 0, "new_bonds_angstrom": {"Si8–O125": 1.77, "O126–Hf147": 2.47, "Hf179–O181": 2.44}, "broken_bonds_angstrom": {"O158–Hf215": 3.34}}, {"eV_higher": 0.96, "net_spin_moment_mu_B": 0, "new_bonds_angstrom": {"Si1–Si4": 2.37, "Si8–O121": 1.78, "Si8–O125": 1.77, "O128–Hf217": 2.55}, "broken_bonds_angstrom": {"Si4–O117": 2.96, "Si8–O116": 3.37, "O123–Hf211": 3.09}}, {"net_spin_moment_mu_B": 0, "new_bonds_angstrom": {"Si1–O175": 1.73, "O117–Hf211": 2.55}, "broken_bonds_angstrom": {"O175–Hf212": 3.22}}, {"eV_higher": 1.23, "net_spin_moment_mu_B": 0, "new_bonds_angstrom": {"Si1–Si4": 2.38, "Si5–Si8": 2.58, "Si8–O125": 1.82, "Si15–O116": 1.69, "O117–Hf211": 1.99, "O123–Hf153": 2.42, "Hf179–O181": 2.28}, "broken_bonds_angstrom": {"Si4–O117": 2.95, "Si5–O116": 3.44, "Si8–Si15": 2.72, "O116–Hf153": 4.5, "O158–Hf215": 3.37}}, {"eV_higher": 1.58, "net_spin_moment_mu_B": 0, "new_bonds_angstrom": {"Si1–Si8": 2.46, "Si19–O117": 1.85}, "broken_bonds_angstrom": {"Si1–Si9": 3.48}}]}}, {"charge": "−1", "formation_energy_eV": {"HSE06": 3.26, "HISS": 3.69, "r²SCAN": 3.0}, "in_HSE06": {"atoms": [{"atom": "Si1", "bonds_angstrom": {"O119": 1.62, "O117": 1.632, "Si4": 2.363, "Si9": 2.434}, "bond_angles_degrees": [92.1, 98.1, 110.3, 112.4, 116.6, 121.1], "iao_charge": 1.07, "iao_charge_in_the_clean_stack": 1.07}, {"atom": "Si22", "bonds_angstrom": {"O126": 1.684, "Si13": 2.335, "Si31": 2.368, "Si30": 2.389}, "bond_angles_degrees": [102.8, 105.2, 105.6, 108.3, 108.5, 125.6], "iao_charge": 0.55, "iao_charge_in_the_clean_stack": 0.01}, {"atom": "Si19", "bonds_angstrom": {"Si11": 2.306, "Si32": 2.314, "Si27": 2.328}, "bond_angles_degrees": [110.6, 111.6, 113.5], "iao_charge": -0.01, "iao_charge_in_the_clean_stack": 0.0}, {"atom": "Si8", "bonds_angstrom": {"O116": 1.617, "O126": 1.687, "Si5": 2.439, "Si15": 2.44}, "bond_angles_degrees": [100.4, 104.5, 105.7, 109.0, 116.2, 121.4], "iao_charge": 1.03, "iao_charge_in_the_clean_stack": 1.04}, {"atom": "Si4", "bonds_angstrom": {"H122": 1.49, "Si11": 2.318, "Si12": 2.333, "Si1": 2.363}, "bond_angles_degrees": [92.8, 107.6, 107.9, 109.1, 115.2, 122.7], "iao_charge": 0.04, "iao_charge_in_the_clean_stack": 0.69}, {"atom": "O117", "bonds_angstrom": {"Si1": 1.632, "Hf211": 1.989}, "bond_angles_degrees": [132.7], "iao_charge": -0.85, "iao_charge_in_the_clean_stack": -0.91}, {"atom": "Si5", "bonds_angstrom": {"O123": 1.651, "Si13": 2.327, "Si12": 2.371, "Si8": 2.439}, "bond_angles_degrees": [97.1, 98.9, 103.4, 108.1, 116.8, 128.8], "iao_charge": 0.5, "iao_charge_in_the_clean_stack": 1.01}, {"atom": "O116", "bonds_angstrom": {"Si8": 1.617, "Hf153": 2.009}, "bond_angles_degrees": [135.2], "iao_charge": -0.85, "iao_charge_in_the_clean_stack": -0.88}], "distances_across_the_defect_angstrom": {"Si22–Si8": 2.96, "Si22–Si19": 3.9, "Si1–Si19": 4.39, "Si19–Si8": 4.41, "Si1–Si8": 5.15, "Si1–Si22": 5.31}, "new_bonds_angstrom": {"Si1–Si4": 2.36, "Si5–Si8": 2.44, "Si22–O126": 1.68, "O117–Hf211": 1.99}, "broken_bonds_angstrom": {"Si4–O117": 2.92, "Si5–O116": 3.27, "O123–Hf211": 2.92, "O126–Hf153": 4.69}, "largest_move_of_a_host_atom_angstrom": {"within 5 Å": 3.58, "beyond": 2.29}, "hirshfeld_spins": {"Si19": 0.53}, "hyperfine_couplings_MHz": [{"atom": "Si19", "isotope": "Si-29", "isotropic": -280.8, "principal_values": [-415.8, -213.5, -213.2]}, {"atom": "Si20", "isotope": "Si-29", "isotropic": -38.0, "principal_values": [-48.5, -33.2, -32.2]}, {"atom": "Si36", "isotope": "Si-29", "isotropic": -35.7, "principal_values": [-45.4, -31.4, -30.2]}, {"atom": "Si27", "isotope": "Si-29", "isotropic": -1.5, "principal_values": [-6.0, -0.3, 1.8]}], "localised_orbitals": [{"eV": 0.02, "spin": "up", "share_on_the_near_atoms": 0.57, "largest_shares": {"Si19": 0.33}}, {"eV": 1.37, "spin": "down", "filling": 0.0, "share_on_the_near_atoms": 0.56, "largest_shares": {"Si19": 0.32}}], "included_correction_for_periodic_images_eV": 0.05, "near_atoms_angstrom": {"O126": [-0.89, 0.37, 0.15], "Si8": [-1.98, -0.39, -0.88], "Si22": [-1.37, 1.36, 1.43], "Si19": [1.45, -1.32, 1.72], "O116": [-1.6, -0.73, -2.42], "O119": [1.68, 0.86, -2.74], "Si1": [2.91, -1.7], "Si15": [-2.55, -2.47, 0.27], "Si11": [2.7, -2.6, 0.27], "Si30": [0.08, 2.65, 2.81], "Si31": [-2.67, 0.06, 2.92], "Si9": [2.93, 2.75, 0.0], "Si13": [-2.77, 2.91, 0.38], "Si32": [-2.63, 3.06], "Si27": [2.82, 0.13, 2.93], "Si5": [-3.74, 1.3, -0.99], "Si4": [3.89, -1.01, -0.93], "Hf153": [-2.45, -0.39, -4.2], "O123": [-3.92, 2.08, -2.43], "O117": [4.27, 1.43, -2.49], "H122": [4.54, -1.66, -2.09], "Si12": [-5.36, 0.12, 0.28], "Hf211": [5.01, 0.96, -4.28]}}, "higher_forms_without_the_electronic_search": {"r²SCAN": [{"eV_higher": 0.43, "new_bonds_angstrom": {"Si1–Si4": 2.38, "Si8–O125": 1.77, "O117–Hf211": 1.99, "O126–Hf147": 2.42, "Hf179–O181": 2.49}, "broken_bonds_angstrom": {"Si4–O117": 2.93, "O158–Hf215": 3.3}}, {"eV_higher": 0.47, "new_bonds_angstrom": {"Si1–Si4": 2.37, "O117–Hf211": 1.99}, "broken_bonds_angstrom": {"Si4–O117": 2.94, "O123–Hf211": 3.09}}, {"eV_higher": 0.54, "new_bonds_angstrom": {"Si1–Si4": 2.37, "O117–Hf211": 1.98}, "broken_bonds_angstrom": {"Si4–O117": 2.94, "O116–Hf153": 2.86, "O123–Hf211": 3.04}}, {"eV_higher": 1.38}, {"eV_higher": 1.5}, {"eV_higher": 1.54, "new_bonds_angstrom": {"Si1–Si4": 2.3, "Si1–O202": 1.77, "Si8–O125": 1.78, "O126–Hf147": 2.41, "Hf179–O181": 2.57}, "broken_bonds_angstrom": {"Si1–Si9": 3.65, "Si4–O117": 3.09, "O158–Hf215": 3.28}}, {"eV_higher": 1.61}, {"eV_higher": 1.64, "new_bonds_angstrom": {"Si1–Si4": 2.41, "Si1–Hf213": 2.79, "Si8–O125": 1.77, "Si9–O119": 1.65, "O117–Hf211": 1.98, "O126–Hf147": 2.42, "Hf179–O181": 2.49}, "broken_bonds_angstrom": {"Si1–Si9": 2.97, "Si4–O117": 2.92, "O119–Hf213": 4.02, "O158–Hf215": 3.29}}, {"eV_higher": 2.26, "new_bonds_angstrom": {"Si1–Si8": 2.6, "Si19–O117": 1.85}, "broken_bonds_angstrom": {"Si1–Si9": 2.98}}]}}, {"charge": "−2", "formation_energy_eV": {"HSE06": 4.29, "HISS": 5.09, "r²SCAN": 3.8}, "in_HSE06": {"net_spin_moment_mu_B": 0, "atoms": [{"atom": "Si1", "bonds_angstrom": {"O119": 1.628, "O117": 1.637, "Si4": 2.368, "Si9": 2.425}, "bond_angles_degrees": [93.0, 97.2, 108.5, 113.1, 116.8, 121.5], "iao_charge": 1.05, "iao_charge_in_the_clean_stack": 1.07}, {"atom": "Si22", "bonds_angstrom": {"O126": 1.678, "Si13": 2.344, "Si31": 2.375, "Si30": 2.392}, "bond_angles_degrees": [98.2, 104.1, 106.2, 108.1, 111.0, 127.8], "iao_charge": 0.55, "iao_charge_in_the_clean_stack": 0.01}, {"atom": "Si19", "bonds_angstrom": {"Si32": 2.328, "Si11": 2.337, "Si27": 2.344}, "bond_angles_degrees": [100.4, 100.8, 103.9], "iao_charge": -0.27, "iao_charge_in_the_clean_stack": 0.0}, {"atom": "Si8", "bonds_angstrom": {"O116": 1.622, "O126": 1.669, "Si5": 2.433, "Si15": 2.44}, "bond_angles_degrees": [98.2, 106.7, 107.2, 108.8, 116.7, 119.5], "iao_charge": 1.02, "iao_charge_in_the_clean_stack": 1.04}, {"atom": "Si4", "bonds_angstrom": {"H122": 1.493, "Si11": 2.317, "Si12": 2.336, "Si1": 2.368}, "bond_angles_degrees": [91.7, 106.7, 107.1, 112.7, 114.7, 121.5], "iao_charge": 0.04, "iao_charge_in_the_clean_stack": 0.69}, {"atom": "O117", "bonds_angstrom": {"Si1": 1.637, "Hf211": 1.974}, "bond_angles_degrees": [134.7], "iao_charge": -0.85, "iao_charge_in_the_clean_stack": -0.91}, {"atom": "Si5", "bonds_angstrom": {"O123": 1.669, "Si13": 2.338, "Si12": 2.365, "Si8": 2.433}, "bond_angles_degrees": [97.4, 98.0, 105.5, 108.0, 115.1, 128.6], "iao_charge": 0.47, "iao_charge_in_the_clean_stack": 1.01}, {"atom": "O116", "bonds_angstrom": {"Si8": 1.622, "Hf153": 1.989}, "bond_angles_degrees": [134.0], "iao_charge": -0.84, "iao_charge_in_the_clean_stack": -0.88}], "distances_across_the_defect_angstrom": {"Si22–Si8": 2.96, "Si22–Si19": 3.55, "Si19–Si8": 4.14, "Si1–Si19": 4.17, "Si1–Si8": 5.16, "Si1–Si22": 5.23}, "new_bonds_angstrom": {"Si1–Si4": 2.37, "Si5–Si8": 2.43, "Si22–O126": 1.68, "O117–Hf211": 1.97}, "broken_bonds_angstrom": {"Si4–O117": 2.95, "Si5–O116": 3.29, "O126–Hf153": 4.58}, "largest_move_of_a_host_atom_angstrom": {"within 5 Å": 3.5, "beyond": 2.25}, "localised_orbitals": [{"eV": 0.62, "spin": "both", "share_on_the_near_atoms": 0.67, "largest_shares": {"Si19": 0.38, "Si27": 0.06}}], "included_correction_for_periodic_images_eV": 0.21, "near_atoms_angstrom": {"O126": [-0.96, 0.46, 0.02], "Si19": [1.2, -1.1, 1.55], "Si8": [-2.05, -0.92], "Si22": [-1.38, 1.35, 1.38], "O116": [-1.67, -0.76, -2.45], "O119": [1.66, 0.87, -2.74], "Si1": [2.87, 0.99, -1.66], "Si15": [-2.55, -2.47, 0.28], "Si11": [2.6, -2.55, 0.37], "Si30": [0.07, 2.63, 2.79], "Si31": [-2.65, 0.04, 2.89], "Si32": [0.18, -2.59, 3.01], "Si27": [2.76, 0.02, 2.89], "Si9": [2.91, 2.75, 0.01], "Si13": [-2.82, 2.88, 0.35], "Si4": [3.82, -1.04, -0.89], "Si5": [-3.82, 1.27, -1.01], "Hf153": [-2.52, -0.39, -4.21], "O117": [4.23, 1.43, -2.45], "O123": [-4.02, -2.5], "H122": [4.48, -1.68, -2.07], "Si12": [-5.41, 0.1, 0.29], "Hf211": [5.01, -4.22]}}, "change of HSE06's formation energy in a cell of twice the area, eV": 0.0, "higher_forms_without_the_electronic_search": {"r²SCAN": [{"eV_higher": 0.39, "net_spin_moment_mu_B": 0, "new_bonds_angstrom": {"Si1–Si4": 2.37, "O117–Hf211": 1.99}, "broken_bonds_angstrom": {"Si4–O117": 2.94}}, {"eV_higher": 0.74, "net_spin_moment_mu_B": 0, "new_bonds_angstrom": {"Si1–Si4": 2.38, "Si8–O125": 1.77, "O117–Hf211": 1.98, "O126–Hf147": 2.41, "Hf179–O181": 2.47}, "broken_bonds_angstrom": {"Si4–O117": 2.94, "O158–Hf215": 3.29}}, {"eV_higher": 0.79, "net_spin_moment_mu_B": 0, "new_bonds_angstrom": {"Si1–Si4": 2.38, "Si22–O126": 1.67, "O117–Hf211": 1.98}, "broken_bonds_angstrom": {"Si4–O117": 2.94, "O126–Hf153": 4.3}}, {"eV_higher": 1.6, "net_spin_moment_mu_B": 0}, {"eV_higher": 1.95, "net_spin_moment_mu_B": 0, "new_bonds_angstrom": {"O126–Hf147": 2.29, "Hf179–O181": 2.33}}]}}], "charges_tried_and_not_held": {"r²SCAN": {"+4": "a hole lay in the stack's own filled states, wholly or in part", "+3": "a hole lay in the stack's own filled states, wholly or in part", "−3": "an electron lay in the stack's own empty states, wholly or in part", "−4": "an electron lay in the stack's own empty states, wholly or in part"}}, "agreement_of_the_functionals": {"formation_energies_of_one_sign": "5 of 5"}, "run_times": ["r²SCAN relaxation in our DFT code, 74 runs (236 to 237 atoms): 120 to 1,893 s each on 16 vCPUs (AMD EPYC, Intel Xeon, Intel Xeon 6975P-C, Intel Xeon Platinum 8488C).", "search of the defect's forms with the learned potential PET-MAD, 2 runs (236 atoms): 412 to 422 s each on 16 vCPUs (AMD EPYC).", "r²SCAN single point with a search for lower states in our DFT code, 6 runs (236 to 237 atoms): 243 to 837 s each on 16 vCPUs (AMD EPYC, Intel Xeon).", "r²SCAN rough single points on the proposed forms in our DFT code, 5 runs (236 atoms): 127 to 167 s each on 16 vCPUs (AMD EPYC, Intel Xeon).", "relaxations with a learned potential, and not DFT, 10 runs (236 atoms): 6 to 16 s each on one shared H100.", "r²SCAN relaxation in our DFT code, 2 runs (236 to 237 atoms): 13 to 15 s each on one H100.", "r²SCAN single point with a search for lower states in our DFT code, 4 runs (236 atoms): 16 to 34 s each on one H100.", "HSE06 relaxation in our DFT code (237 atoms): 712 s on 16 vCPUs (AMD EPYC).", "HSE06 single point with a search for lower states in our DFT code (237 atoms): 1,194 s on 32 vCPUs (AMD EPYC).", "HSE06 relaxation in our DFT code, 12 runs (236 to 473 atoms): 21 to 256 s each on one H100.", "HSE06 single point with a search for lower states in our DFT code, 10 runs (236 atoms): 54 to 67 s each on one H100.", "HISS single point with a search for lower states in our DFT code, 5 runs (236 atoms): 72 to 100 s each on one H100.", "HISS single point with a search for lower states in our DFT code (237 atoms): 1,365 s on 32 vCPUs (AMD EPYC).", "TASK single point with a search for lower states in our DFT code, 5 runs (236 atoms): 16 to 26 s each on one H100.", "TASK single point with a search for lower states in our DFT code (237 atoms): 240 s on 16 vCPUs (AMD EPYC).", "HSE06 relaxation in our DFT code (474 atoms): 61 s on one H200."]}